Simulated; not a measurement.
{"formula": "Y6GeSi2Te3", "space_group": "C2/m", "property": "optical response and colour of a metal", "method": {"name": "r²SCAN+rVV10", "program": "dft", "known_error": "In our tests on 21 metals, its reflectance near 633 nm missed the measured one by 4 percentage points in the median, but by 19 to 28 in copper, TiN and AuAl₂, and in an earlier test by 38 in VN."}, "notes": ["The spectrum is that of independent particles, without local fields or spin–orbit coupling. The free electrons' damping isn't calculated, but taken as 0.1 eV. The transitions between bands are smeared by 0.1 eV, and their lifetimes, which would smooth peaks and dips, are left out.", "A reflectance is a flat surface's at normal incidence, and the colour is that of its mirror reflection in daylight. They and ε are means over polarisations. The film is free-standing and has that mean ε, and the sunlight is AM1.5G. The sphere is far smaller than the wavelength, and a value for a range is a mean over photon energy.", "The lowest plasmon is taken as the first energy at which ε₁ rises through zero with an ε₂ under 2, or under 5 if that zero is sharp. The strongest peak of energy loss can lie far higher. Over 8 eV ε₁ often grazes zero, so the plasmon can be many eV wide, and another zero could have counted. Its energy hasn't been tested against measurement."], "values": {"unscreened_plasma_energy_of_free_electrons_eV": 1.87, "least_unscreened_plasma_energy_over_polarisations_eV": 1.7, "polarisation_of_plasmon_and_onset": "in the direction in which the crystal conducts best", "lowest_plasmon_eV": 15.26, "interband_onset_eV": null, "reflectance_percent": {"450 nm": 33, "550 nm": 35, "633 nm": 39, "650 nm": 39}, "permittivity_at_633_nm": {"ε1": 5.8, "ε2": 11}, "interband_ε2": {"0.5 eV": 9.4, "0.75 eV": 11, "1 eV": 13, "1.25 eV": 14, "1.5 eV": 14, "2 eV": 11, "3 eV": 8.8, "5 eV": 11}, "colour_CIELAB": {"L*": 66, "a*": 2, "b*": 3, "C*": 4}, "sunlight_absorbed_by_an_opaque_piece_percent": 61, "daylight_through_a_10_nm_film_percent": 41, "width_of_hyperbolic_range_eV": 0.0, "absorption_of_a_small_sphere_in_water_um2_per_um3": {"400 to 700 nm": 14, "700 to 1350 nm": 5.6}, "mean_interband_ε2_from_800_to_2500_nm": 13}, "structure": {"cell": {"a": 7.314, "b": 12.669, "c": 7.484, "beta": 109}, "sites": [["Y", "4i", 0.2612, 0, 0.7812], ["Y", "8j", 0.24, 0.167, 0.2189], ["Ge", "2a", 0, 0, 0], ["Si", "4g", 0, 0.3333, 0], ["Te", "2d", 0, 0.5, 0.5], ["Te", "4h", 0, 0.1665, 0.5]], "relaxed_in": "r²SCAN+rVV10", "starting_structure": "a calculated one from the Alexandria database"}, "ground_state": {"method": "r²SCAN+rVV10", "program": "dft", "energy_above_hull_meV_per_atom": 11, "magnetic_order": "none"}, "notes_on_the_results": {"notes": ["The free electrons' plasma energy is 1.87 eV (1.9 along a, 1.9 along b and 1.7 perpendicular to the ab plane). The plasmon is given for light polarised in the direction in which the crystal conducts best. That polarisation's ε₁ first rises through zero at 0.36 eV, but with an ε₂ of 15 that is too damped to count as a plasmon. The lowest zero that is sharp, or has little loss, is the plasmon at 15.26 eV.", "Up to 8 eV, the mean ε₂ of the transitions between bands has local peaks of 15 at 1.4 eV and 11 at 5.0 eV. For light polarised in the direction in which the crystal conducts best, the ε₂ of the transitions between bands is already over 1 at 0.3 eV, the lowest energy that is looked at, so no onset is given. A clear window, in which it stays under 1 just above the plasmon, is looked for only where the plasmon lies under 5 eV.", "The absorption of a small sphere of it in water has no strong, clear peak between 0.5 and 5 eV, but rises to 40 μm² per μm³ by 5 eV. The sphere's plasmon needs ε₁ near −3.5 and a small ε₂.", "From 5.41 eV to 6.40 eV, ε₁ is negative for one polarisation and positive for another. But to count as hyperbolic it has to be larger in size than ε₂ in both, and no such range is 0.05 eV wide. Within that stretch it comes nearest at 6.20 eV, where ε is −1.5 + 6.9i along a and 0.45 + 7.0i perpendicular to the ab plane."]}, "run_times": {"this_property": ["r²SCAN+rVV10 single point with independent-particle optics (12 atoms, 192 k-points, 189 bands, k·p interpolation between the k-points): 66 s on 16 vCPUs (AMD EPYC)."]}}